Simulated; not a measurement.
{"formula": "AgC6F5", "space_group": "Cmcm", "property": "point defect", "of": {"defect": "C vacancy", "site": ["C", "4c", 0, 0.4008, 0.25]}, "method": {"name": "DD-RSH-CAM supercell at one k-point, with the atoms held where r²SCAN+rVV10 left them after a search in PBEsol, and corrected for its size", "program": "VASP 6.6.1, with our DFT code for the band gap and the permittivities, and pydefect 0.10.1 for the correction"}, "notes": ["Charges from +2 to −2 were calculated, in a supercell of 96 atoms whose images lie 11.0 Å apart. There, at one mean-value k-point, away from Γ, VASP relaxed 17 defect structures with PBEsol, and then, with r²SCAN+rVV10, the best at each charge that the defect held. A relaxation stops, often at its first step in the second functional, once it is predicted to gain under 4 meV more in the first or 8 meV in the second, and that gain is counted. One that runs out of steps may have up to 50 meV left. The size correction (after Kumagai and Oba) uses a static permittivity of 3.0 to 4.1 by axis. Of three sites it is on the one that is lowest at a charge of 0, by 0.17 and 0.31 eV in PBEsol. Its other charges were started only there, and on another site its levels may differ. Of the four sites that C has, only three were calculated.", "Each charge's spin was chosen at a k-point that splits degenerate levels, and in PBEsol unless another came close there, so a higher one may be the true one. Only the nearest neighbours are listed, so longer bonds may be left out.", "In our tests on seven alkali halides, DD-RSH-CAM's gap was within 0.45 eV of the measured one in five, and 0.8 and 1.3 eV too wide in the two fluorides. So this gap may be too wide, and levels may lie nearer one edge or both than is given.", "The remaining notes are on the crystal's structure and ground state.", "r²SCAN+rVV10 puts Cu's and Ag's filled d levels too high, so such a compound's gap is typically 1 to 2 eV too narrow, and can close."], "caution": "Some of these results are doubtful; see the notes after them.", "structure": {"cell": {"a": 9.677, "b": 11.279, "c": 5.517}, "sites": [["Ag", "4a", 0, 0, 0], ["C", "4c", 0, 0.1503, 0.25], ["C", "4c", 0, 0.4008, 0.25], ["C", "8g", 0.1216, 0.2168, 0.25], ["C", "8g", 0.1239, 0.3393, 0.25], ["F", "4c", 0, 0.5186, 0.25], ["F", "8g", 0.2429, 0.3996, 0.25], ["F", "8g", 0.245, 0.1619, 0.25]], "relaxed_in": "r²SCAN+rVV10", "starting_structure": "a measured one from the Crystallography Open Database"}, "values": {"host_band_gap_eV": 5.83, "stable_charges": [0, -1, -2], "further_charges_may_be_stable": true, "transition_levels": [{"charges": "0/-1", "above_valence_band_eV": 3.4, "below_conduction_band_eV": 2.43}, {"charges": "-1/-2", "above_valence_band_eV": 4.88, "below_conduction_band_eV": 0.95}]}, "ground_state": {"method": "r²SCAN+rVV10", "program": "our DFT code", "energy_above_hull_meV_per_atom": 391, "magnetic_order": "none"}, "notes_on_the_results": {"notes": ["VASP then ran DD-RSH-CAM on five of the defect's structures and on the perfect cell, with the atoms held. Those are the states that were stable in r²SCAN or might become so, and the hybrid hasn't tested any other charge. The valence-band top is the perfect cell's highest level, moved by r²SCAN's step from its k-point to the true top, and the gap of 5.8 eV is DD-RSH-CAM's by our DFT code. DD-RSH-CAM's share of exact exchange falls from 100% at short range to 33% at long range, which is the inverse of the crystal's electronic permittivity, and is half way between at 0.4 Å.", "A charge of +1 isn't counted, since its last carriers may belong to the host, and stay near the defect only in so small a cell. But it may be a real state of the defect.", "As the Fermi level rises through the gap, the defect's charge seems to go from +1 to 0, then −1, then −2. (+1/0) isn't settled, and came out 0.82 eV above the valence-band top and 5.02 eV below the conduction-band bottom. (0/−1) lies 3.40 eV above the valence-band top and 2.43 eV below the conduction-band bottom. (−1/−2) lies 4.88 eV above the valence-band top and 0.95 eV below the conduction-band bottom.", "Counting from the valence-band top, the study from r²SCAN+rVV10's energies, in HSE06's gap of 4.0 eV, has (0/−1) at 2.11 eV; (−1/−2) at 3.54 eV. That puts (0/−1) 1.88 eV and (−1/−2) 0.45 eV below HSE06's conduction-band bottom.", "At a charge of 0, with two unpaired electrons and 73% of the atoms' spin on seven C, one F atom nearby moves 1.1 Å away from the site, and then has 1 C at 1.41 Å, while 2 other F atoms move 1.0 Å towards the site, and 4 atoms have between them formed 1 C–C bond of 1.37 Å and 1 C–F bond of 1.41 Å. At a charge of −1, with one unpaired electron and 63% of the atoms' spin on two C, one F atom nearby moves 1.0 Å away from the site, and then has 1 C at 1.46 Å, while 2 other F atoms move 1.0 Å towards the site, and 4 atoms have between them formed 1 C–C bond of 1.37 Å and 1 C–F bond of 1.46 Å. At a charge of +1, with one unpaired electron, one F atom nearby moves 1.1 Å away from the site, and then has 1 C at 1.39 Å, while 2 other F atoms move 1.0 Å towards the site, and 4 atoms have between them formed 1 C–C bond of 1.39 Å and 1 C–F bond of 1.39 Å. At a charge of −2, one F atom nearby moves 1.0 Å away from the site, and then has 1 C at 1.43 Å, while 2 other F atoms move 1.0 Å towards the site, and 4 atoms have between them formed 1 C–C bond of 1.43 Å and 1 C–F bond of 1.43 Å.", "At a charge of +2, DD-RSH-CAM leaves a force of 2.6 eV/Å, net of any in the perfect cell, on an atom of a localised state that misses being stable by 0.40 eV, so that state might gain up to some tenths of an eV by relaxing.", "The study in r²SCAN has these doubts, which the hybrid hasn't tested. A separate search, for the crystal's doping limits, found this defect lower, with a formation energy at the valence-band top of 3.87 eV at a charge of −1 and 7.37 eV at −2, though perhaps on another site. So a stable charge or a level may be missing or wrong here."], "on_the_method": {"known_error": "This sort of defect wasn't checked systematically, but donors' levels deeper than 0.1 eV were 0.4 eV from measured ones on average, and anion vacancies' 0.2 eV."}}, "run_times": {"this_property": ["Our DFT code, r²SCAN DFPT permittivity and Born charges with their ground state (24 atoms, 32 k-points, further k-points of its own for the field's response): 15 s on 16 vCPUs (AMD EPYC).", "Our DFT code, RPA@r²SCAN dielectric matrix at one q-point with its ground state (24 atoms, 2 k-points, 1,256 empty bands, 150 eV screening cutoff): 26 s on 16 vCPUs (AMD EPYC).", "Our DFT code, DD-RSH-CAM single point (24 atoms, 16 k-points): 43 s on 16 vCPUs (AMD EPYC).", "Our DFT code, DD-RSH-CAM's screened stand-in single point with band energies (24 atoms, 16 k-points, bands at 2 k-points): 63 s on 16 vCPUs (AMD EPYC).", "Our DFT code, r²SCAN single point, 2 runs (24 atoms): 12 s (32 k-points) and 21 s (128 k-points) on 4 vCPUs (AMD EPYC).", "Our DFT code, r²SCAN single point with band energies (24 atoms, 32 k-points, bands at 56 k-points): 11 s on 16 vCPUs (AMD EPYC).", "Our DFT code, r²SCAN single point with band energies, 2 runs (24 atoms, 32 k-points): 14 s (bands at 15 k-points) and 16 s (bands at 21 k-points) on 4 vCPUs (AMD EPYC).", "Our DFT code, HSE06 single point with band energies (24 atoms, 16 k-points, bands at 2 k-points): 45 s on 16 vCPUs (AMD EPYC).", "Our DFT code, r²SCAN single point with band energies (24 atoms, 64 k-points, bands at 4 k-points): 19 s on 4 vCPUs (AMD EPYC).", "Our DFT code, r²SCAN DFPT Γ-point phonons, permittivity and Born charges with their ground state (24 atoms, 32 k-points, further k-points of its own for the field's response): 47 s on 16 vCPUs (AMD EPYC).", "pydefect, finite-size charge corrections, 19 runs: 2 to 3 s each on 4 vCPUs (AMD EPYC), summing to 43 s.", "Its runs, timed or not, include those on the perfect crystal, and the semilocal search for the defect's structures."]}}